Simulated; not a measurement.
{"formula": "CsMnSn3O8", "space_group": "P1", "property": "relaxed structure and formation energy", "method": {"name": "r²SCAN+U (U = 1.7 eV on Mn)", "program": "dft", "known_error": "On oxides and halides with a U in our tests, it missed measured formation enthalpies by 0.03 eV per atom and volumes by 1% on average. Its competing phases and elements may have used any of our builds. Put on one zero, their energies agreed within 0.13 meV per atom in nine of ten, but about one magnetic run in fifty ended in another state."}, "notes": ["A learned potential took the relaxation's first steps, and DFT finished it. No distortion of lower symmetry was looked for, except any that an order of spins or orbitals brings, so the crystal may be unstable against one.", "The values with spin–orbit coupling rest on a further run, with no atom moved and the spins started along c. All the others leave it out.", "The hull is built from a list of measured and predicted phases of these elements, in the same method. Most of those were relaxed by a learned potential and then loosely by DFT, which in a few left the potential's cell as it was.", "The energies of the metals with a U, and of O₂, F₂ and Cl₂, each have a shift that is fitted to measured formation enthalpies.", "A label such as Sn1 counts that element's sites, in the structure's order.", "The formation energy is relative to bcc Cs, Mn's fitted energy, grey Sn and O₂'s fitted energy.", "Our list of phases has no other structure of this formula, so none was compared.", "Its gap is called direct or indirect in the zone of the magnetic cell, which is twice as large as the crystal's primitive cell and folds its bands.", "In our tests on oxides, the gap in r²SCAN with a U missed measured ones by 0.5 eV on average, and was about as often too wide as too narrow.", "r²SCAN+U can choose the wrong magnetic order, or give one to a crystal that really has none."], "caution": "Some of these results are doubtful; see the notes after them.", "values": {"formation_energy_eV_per_atom": -1.963, "energy_above_hull_meV_per_atom": 0, "band_gap_eV": 1.54, "gap_is_direct": false, "least_direct_gap_eV": 1.6, "density_g_per_cm3": 6.28, "volume_Å3_per_atom": 13.66, "magnetic_order": "antiferromagnetic", "kind_of_order_is_decided_in_this_method": true, "net_moment_μB_per_formula_unit": 0.0, "formation_energy_with_spin_orbit_eV_per_atom": -1.958, "band_gap_with_spin_orbit_eV": 1.54, "dimensions_of_bonding": 3, "is_polar": true, "nearest_neighbours_Å": {"Mn–O": 1.92, "Sn–O": 1.98, "Cs–O": 3.05}, "neighbours": {"Cs": "12 O at 3.05 to 3.60 Å and 2 Cs at 3.22 Å", "Mn": "6 O at 1.92 to 2.33 Å [MnO₆ octahedron, uneven bonds, angles 77 to 104°]", "Sn1, Sn2 and Sn3": "6 O at 1.98 to 2.14 Å [SnO₆ octahedron, angles 79 to 104°]", "O1": "2 Mn at 1.92 and 2.18 Å, 1 Sn at 1.98 Å and 1 Cs at 3.60 Å", "O2 and O7": "3 Sn at 2.04 to 2.12 Å and 1 Cs at 3.49 to 3.54 Å", "O3": "1 Mn at 2.04 Å, 2 Sn at 2.09 and 2.10 Å and 2 Cs at 3.12 and 3.21 Å", "O4 and O8": "3 Sn at 2.10 to 2.14 Å and 2 Cs at 3.06 to 3.28 Å", "O5": "1 Mn at 1.99 Å, 2 Sn at 2.05 Å and 1 Cs at 3.55 Å", "O6": "2 Mn at 1.92 and 2.33 Å, 1 Sn at 2.03 Å and 2 Cs at 3.05 and 3.13 Å"}, "shortest_distances_of_other_pairs_Å": {"Mn–Sn": 3.04, "Mn–Mn": 3.22, "Sn–Sn": 3.22, "Cs–Mn": 3.84, "Cs–Sn": 3.87}, "lowest_mixture_of_other_formulas": [{"formula": "SnO2", "space_group": "P4_2/mnm", "share_of_atoms": 0.415, "formation_energy_eV_per_atom": -1.968, "structure_is_from": "the Materials Project"}, {"formula": "Cs2Sn3O7", "space_group": "P-1", "share_of_atoms": 0.369, "formation_energy_eV_per_atom": -1.905, "structure_is_from": "our own calculations"}, {"formula": "Mn3O4", "space_group": "I4_1/amd", "share_of_atoms": 0.108, "formation_energy_eV_per_atom": -2.061}, {"formula": "CsMn2O4", "space_group": "Pmmn", "share_of_atoms": 0.108, "formation_energy_eV_per_atom": -1.985, "structure_is_by_analogy": true}], "energy_above_that_mixture_meV_per_atom": -7}, "structure": {"cell": {"a": 3.224, "b": 7.513, "c": 7.601, "alpha": 87.73, "beta": 79.75, "gamma": 78.7}, "sites": [["Cs", "1a", 0, 0, 0], ["Mn", "1a", 0.3583, 0.5158, 0.8158], ["Sn", "1a", 0.1796, 0.1986, 0.5174], ["Sn", "1a", 0.6724, 0.4942, 0.1719], ["Sn", "1a", 0.865, 0.8143, 0.4953], ["O", "1a", 0.0142, 0.3866, 0.7058], ["O", "1a", 0.0511, 0.6301, 0.2923], ["O", "1a", 0.2868, 0.3668, 0.0455], ["O", "1a", 0.3553, 0.9553, 0.368], ["O", "1a", 0.3581, 0.7059, 0.6268], ["O", "1a", 0.6581, 0.6469, 0.9456], ["O", "1a", 0.6927, 0.2992, 0.3695], ["O", "1a", 0.6929, 0.0574, 0.6403]], "relaxed_in": "r²SCAN+U (U = 1.7 eV on Mn)", "before_relaxation": {"source": "a guess, made by putting other elements into another crystal's structure, and relaxing or resizing it with learned potentials", "space_group": "P1", "cell": {"a": 3.221, "b": 7.52, "c": 7.612, "alpha": 87.72, "beta": 79.83, "gamma": 78.73}, "sites": [["Cs", "1a", 0, 0, 0], ["Mn", "1a", 0.3568, 0.5148, 0.8163], ["Sn", "1a", 0.1775, 0.1972, 0.5189], ["Sn", "1a", 0.6709, 0.4931, 0.172], ["Sn", "1a", 0.8637, 0.8122, 0.4963], ["O", "1a", 0.0116, 0.3849, 0.7084], ["O", "1a", 0.0505, 0.6281, 0.2931], ["O", "1a", 0.285, 0.366, 0.0446], ["O", "1a", 0.3537, 0.9532, 0.3695], ["O", "1a", 0.3573, 0.7027, 0.6283], ["O", "1a", 0.6558, 0.6464, 0.9458], ["O", "1a", 0.6914, 0.2973, 0.3697], ["O", "1a", 0.6917, 0.0555, 0.6415]]}}, "notes_on_the_results": {"notes": ["Through its 6 O, Mn shares edges with 2 Mn and 2 Sn, and corners with 4 Sn. Through their 6 O, Sn1 and Sn3 each share edges with 4 Sn, and corners with 2 Mn and 2 Sn (Sn–O–Sn 128 to 131°). Through its 6 O, Sn2 shares edges with 2 Mn and 2 Sn, and corners with 4 Sn (Sn–O–Sn 128 to 131°). That count leaves out Cs.", "The relaxed crystal is itself among the listed phases, one built by analogy with a form of KMnSn₃O₈.", "Occupations of the d shells' natural orbitals, out of 1 for each spin, with U = 1.7 eV on Mn: Mn, majority 1.00 × 2, 0.99 × 2, 0.45 and minority 0.24, 0.14, 0.08, 0.07, 0.05.", "The electrons with a U may settle in several states, and this is the lowest that a search found in this cell."]}, "run_times": {"relaxation_and_ground_state": ["The learned potential PET-OMat, first guess at the structure, which DFT may not use (13 atoms): 14 s on 4 vCPUs (Intel Xeon).", "r²SCAN+U single point, 8 runs (13 atoms, spin-polarised): from 18 s (48 k-points, light settings) to 48 s (56 k-points) on 4 vCPUs (Intel Xeon), summing to 4.6 min.", "r²SCAN+U single point, 13 runs (spin-polarised): from 6 s (26 atoms, 20 k-points, light settings) to 96 s (26 atoms, 120 k-points) on 16 vCPUs, summing to 4.5 min.", "r²SCAN+U search for the lowest filling of the orbitals, 2 runs (spin-polarised, light settings): 30 s (13 atoms, 20 k-points) and 62 s (26 atoms, 8 k-points) on 4 vCPUs (Intel Xeon).", "r²SCAN+U relaxation, 2 runs (spin-polarised): 19 s (13 atoms, 56 k-points, 6 steps) and 32 s (26 atoms, 36 k-points, 7 steps) on 16 vCPUs (AMD EPYC).", "r²SCAN+U single point with band energies, 3 runs (26 atoms, spin-polarised): from 15 s (3×3×3 k-mesh, bands at 14 k-points) to 1.7 min (120 k-points, bands at 29 k-points) on 16 vCPUs, summing to 3.2 min.", "r²SCAN+U+SOC single point with band energies (26 atoms, 3×3×3 k-mesh, bands at 14 k-points): 38 s on 16 vCPUs (AMD EPYC).", "Together these used 2.9 vCPU-hours."]}}